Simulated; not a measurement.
{"formula": "Sr5Mg4Ga4", "space_group": "I4/m", "property": "electric field gradients and quadrupole couplings", "method": {"name": "r²SCAN", "program": "dft", "known_error": "These runs use the DFT code's usual PAW data, as the ground state did."}, "notes": ["The gradients are for atoms at rest. Vzz is the tensor's principal value of largest size. A coupling is the size of eQVzz/h, for the isotope's tabulated quadrupole moment Q (Stone, IAEA, INDC(NDS)-0833, 2021). A site's number counts its element's sites in the structure's order.", "The gradients are those of the magnetic state, whose order, uneven filling of the orbitals or slight distortion can give a site a gradient or an asymmetry that the structure's symmetry forbids. Where it makes a site's atoms differ, the largest is given. An NQR line leaves out the hyperfine field of that order, which would split it."], "caution": "Some of these results are doubtful; see the notes after them.", "structure": {"cell": {"a": 12.656, "c": 4.71}, "sites": [["Sr", "2a", 0, 0, 0], ["Sr", "8h", 0.2937, 0.3645, 0], ["Mg", "8h", 0.1053, 0.5718, 0], ["Ga", "8h", 0.0501, 0.2659, 0]], "relaxed_in": "r²SCAN", "starting_structure": "a calculated one from the Alexandria database"}, "values": {"sites": {"Sr1": {"Vzz_1e21_V_per_m2": 3.54, "asymmetry": 0.0, "isotope": "87Sr", "quadrupole_coupling_size_MHz": 26.1, "highest_NQR_line_MHz": 4.35}, "Sr2": {"Vzz_1e21_V_per_m2": 4.48, "asymmetry": 0.27, "isotope": "87Sr", "quadrupole_coupling_size_MHz": 33.1, "highest_NQR_line_MHz": 5.48}, "Mg": {"Vzz_1e21_V_per_m2": 1.29, "asymmetry": 0.01, "isotope": "25Mg", "quadrupole_coupling_size_MHz": 6.23, "highest_NQR_line_MHz": 1.87}, "Ga": {"Vzz_1e21_V_per_m2": 2.75, "asymmetry": 0.34, "Vzz_axis": "at right angles to c", "isotope": "69Ga", "quadrupole_coupling_size_MHz": 11.4, "highest_NQR_line_MHz": 5.8}}}, "ground_state": {"method": "r²SCAN", "program": "dft", "energy_above_hull_meV_per_atom": 43, "magnetic_order": "ferromagnetic", "kind_of_order_is_decided_in_this_method": false}, "notes_on_the_results": {"notes": ["By Löwdin's projections in the DFT code, Ga's p orbital along the axis of Vzz holds 0.98 electrons, and the two across it 1.00 each on average. These counts move charge from anions to cations, so they compare only between sites with like neighbours, and to about 0.03 electron. In our tests an imbalance of under 0.2 electron followed the gradient poorly.", "At Sr1, Sr2 and Mg, a coarser mesh of k-points may change the gradient by up to a quarter, or by 0.04 × 10²¹ V/m² where it is small.", "The remaining notes are on the crystal's structure and ground state.", "The magnetic order is undecided, since no order with opposed spins was tried. DFT often gives a metal weak moments that the real one lacks, so this one's may not be real."]}, "run_times": {"this_property": ["r²SCAN single point with electric field gradients (13 atoms, 648 k-points, spin-polarised): 3.0 min on 16 vCPUs (Intel Xeon).", "r²SCAN single point with electric field gradients on a coarser k-mesh as a check (13 atoms, 324 k-points, spin-polarised): 68 s on 4 vCPUs (Intel Xeon).", "r²SCAN single point, 2 runs (13 atoms, 324 k-points, spin-polarised): 63 to 88 s each on 16 vCPUs (AMD EPYC).", "Together these used 93 vCPU-minutes."]}}